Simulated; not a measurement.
{"formula": "Y2InS", "space_group": "R3m", "property": "optical response and colour of a metal", "method": {"name": "r²SCAN+rVV10", "program": "dft", "known_error": "In our tests on 21 metals, its reflectance near 633 nm missed the measured one by 4 percentage points in the median, but by 19 to 28 in copper, TiN and AuAl₂, and in an earlier test by 38 in VN."}, "notes": ["The spectrum is that of independent particles, without local fields or spin–orbit coupling. The free electrons' damping isn't calculated, but taken as 0.1 eV. The transitions between bands are smeared by 0.1 eV, and their lifetimes, which would smooth peaks and dips, are left out.", "A reflectance is a flat surface's at normal incidence, and the colour is that of its mirror reflection in daylight. They and ε are means over polarisations. The film is free-standing and has that mean ε, and the sunlight is AM1.5G. The sphere is far smaller than the wavelength, and a value for a range is a mean over photon energy.", "The lowest plasmon is taken as the first energy at which ε₁ rises through zero with an ε₂ under 2, or under 5 if that zero is sharp. The strongest peak of energy loss can lie far higher. Over 8 eV ε₁ often grazes zero, so the plasmon can be many eV wide, and another zero could have counted. Its energy hasn't been tested against measurement."], "caution": "The crystal's structure or ground state is in some doubt; see the notes after the results.", "structure": {"cell": {"a": 3.785, "c": 24.156}, "sites": [["Y", "3a", 0, 0, 0], ["Y", "3a", 0, 0, 0.1999], ["In", "3a", 0, 0, 0.4331], ["S", "3a", 0, 0, 0.601]], "relaxed_in": "r²SCAN+rVV10", "starting_structure": "a calculated one from the Alexandria database"}, "values": {"unscreened_plasma_energy_of_free_electrons_eV": 3.53, "least_unscreened_plasma_energy_over_polarisations_eV": 2.51, "polarisation_of_plasmon_and_onset": "across c", "lowest_plasmon_eV": 13.03, "interband_onset_eV": null, "reflectance_percent": {"450 nm": 48, "550 nm": 50, "633 nm": 51, "650 nm": 51}, "permittivity_at_633_nm": {"ε1": -0.47, "ε2": 16}, "interband_ε2": {"0.5 eV": 49, "0.75 eV": 29, "1 eV": 14, "1.25 eV": 20, "1.5 eV": 19, "2 eV": 16, "3 eV": 8.1, "5 eV": 7.1}, "plasmonic_quality_−ε1/ε2_at_633_nm": 0.03, "colour_CIELAB": {"L*": 76, "a*": 0, "b*": 2, "C*": 2}, "sunlight_absorbed_by_an_opaque_piece_percent": 47, "daylight_through_a_10_nm_film_percent": 31, "width_of_hyperbolic_range_eV": 0.0, "absorption_of_a_small_sphere_in_water_um2_per_um3": {"400 to 700 nm": 23, "700 to 1350 nm": 7.1}, "mean_interband_ε2_from_800_to_2500_nm": 24}, "ground_state": {"method": "r²SCAN+rVV10", "program": "dft", "energy_above_hull_meV_per_atom": 84, "magnetic_order": "none"}, "notes_on_the_results": {"notes": ["The free electrons' plasma energy is 3.53 eV (3.9 across c and 2.5 along c). The plasmon is given for light polarised across c, where the crystal conducts best. That polarisation's ε₁ first rises through zero at 1.17 eV, but with an ε₂ of 15 that is too damped to count as a plasmon. The lowest zero that is sharp, or has little loss, is the plasmon at 13.03 eV. By axis, the lowest plasmons are: none under 8 eV (a zero at 1.17 eV is too damped) across c and 7.03 eV (a zero at 0.73 eV is too damped) along c.", "Up to 8 eV, the mean ε₂ of the transitions between bands has local peaks of 53 at 0.4 eV, 23 at 1.4 eV and 7.3 at 4.8 eV. For light polarised across c, the ε₂ of the transitions between bands is already over 1 at 0.3 eV, the lowest energy that is looked at, so no onset is given. A clear window, in which it stays under 1 just above the plasmon, is looked for only where the plasmon lies under 5 eV.", "At 633 nm, depending on the polarisation, it reflects 50% across c and 53% along c, a contrast of 3 points.", "Between 0.5 and 5 eV, a small sphere of it in water absorbs with its most prominent peak at 3.73 eV, where its cross-section for each volume is 56 μm² per μm³ and ε is −0.99 + 5.1i for the polarisation that absorbs most. The sphere's plasmon needs ε₁ near −3.5 and a small ε₂.", "From 3.08 eV to 3.90 eV, ε₁ is negative for one polarisation and positive for another, and that is the widest of several such stretches. But to count as hyperbolic it has to be larger in size than ε₂ in both, and no such range is 0.05 eV wide. Within that stretch it comes nearest at 3.32 eV, where ε is −1.7 + 6.7i across c and 1.5 + 7.4i along c.", "The remaining notes are on the crystal's structure and ground state.", "Another structure of this formula, one from Alexandria in space group R-3m, lies 51 meV per atom below the crystal."]}, "run_times": {"this_property": ["r²SCAN+rVV10 single point with independent-particle optics (4 atoms, 722 k-points, 361-point k-mesh for the optics, 60 bands, k·p interpolation between the k-points): 40 s on 4 vCPUs (AMD EPYC)."]}}